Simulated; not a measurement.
{"conductor": "CuAl2 (θ phase)", "space_group": "I4/mcm (140)", "shape": "a free-standing (100) film with both faces ending in Al that, as cut, lies 1.09 Å above the next layer, of Al", "atoms_in_the_bare_cut's_repeat": "Al16Cu6", "nominal_thickness_nm_at_r²SCAN's_lattice": 1.1, "series": ["The (100) films of CuAl2 (θ phase) with both faces ending in Al that, as cut, lies 1.09 Å above the next layer, of Al", "Conductors' bare films of about 1.15 nm in thickness"], "about": "The ballistic conductance counts the channels that are open along the current, with the atoms at rest. It's the most that this perfect periodic structure could pass, with ideal contacts, and isn't a resistivity: a real line conducts far less once it's longer than a mean free path, and roughness can scatter its surface's states most.", "method": "Plane-wave PAW DFT in VASP, in r²SCAN, PBEsol and RPBE, at 450 eV, with the datasets Al and Cu, about 15 Å of vacuum and no dipole correction. The structure is r²SCAN's, and in PBEsol and RPBE it's scaled evenly to that method's own bulk volume, without being relaxed again. The self-consistent run, which gives the work function, has a Gaussian smearing of 0.06 eV, and k-points that span 60 Å or more. In its fixed potential we took the bands and their slopes at 712 k-points in r²SCAN, on a mesh that is 3 times as fine near the Fermi level. Our own script then continued each level linearly across its cell of that mesh, found the chemical potential at 300 K, and averaged the number of open channels over the electrons' energies. The bulk's values are calculated likewise, along the same direction. The nominal thickness is that of a layer that holds the conductor's atoms at the bulk's mean volume for an atom. The excess energy is at 0 K, over as much of the bulk crystal as its atoms make, with the rest as Al metal. That is a lower bound, as the conductor may form a richer compound before it can stand beside that element. 1 fΩ m² is 10⁻¹⁵ Ω m², and one quantum is 77.5 µS.", "structure_found_by": "It's a flat cut through the crystal. It keeps r²SCAN's bulk lattice along its plane, in the shortest repeat. PBEsol relaxed all its atoms, both as cut and from a shaken start with no symmetry. The shaken one ended no lower, to within 7 meV, so r²SCAN then relaxed the other. Longer repeats and other packings weren't searched, so it needn't be the lowest form, and a real film might reconstruct or break up. r²SCAN's relaxation has 0.1 eV of smearing, and k-points that span 40 Å or more. With those it also tried a start with parallel moments and one with mixed signs. No moment of 0.1 μB stayed that lowers the cell by 3 meV, so the final runs start with no spin.", "tests": "Our sums gave free electrons' exact conductance within 1% in one, two and three dimensions, but they can miscount at a node or a small gap, usually upwards, unless the mesh there is very fine. Several metals' bulk conductances are within about 1% of those that a second code, our DFT code, gave by another method, and CoSi's and CuAl2's within 3%. A finer mesh moved most tested bulks' by at most about 1%. In seven films, of Cu, Ru, Mo, NiAl, MoP, CoSi and NbAs, a cutoff of 600 eV, 5 Å more vacuum, denser k-points or a finer mesh for the bands moved r²SCAN's conductance by at most 1.1%, its excess energy by 0.4% and its work function by 0.03 eV (0.7%). ", "lab_check": "The conductance hasn't been checked against measurements. The work functions missed our check, on 24 clean faces of ten elements, in films of 1.5 nm or more, against Derry, Kern and Worth's recommended values (as arXiv:1902.07811 quotes them). On average r²SCAN's were 0.28 eV (5.9%) off, PBEsol's 0.20 eV (4.2%) and RPBE's 0.41 eV (8.7%), mostly too low, where our mark was 5%. Their changes between faces were 38 to 43% off, against a mark of 35%, though about 89% had the right sign.", "results": {"r²SCAN": {"ballistic_conductance_along": {"[001]": {"in_quanta_of_2e2_over_h_per_nm_of_width": 13.1, "per_area_of_the_cross_section_per_fOhm_m2": 0.921, "the_bulk's_per_fOhm_m2": 1.11, "over_the_bulk's": 0.826, "quanta_with_the_chemical_potential_shifted_by_eV": {"-0.2": 15.2, "-0.1": 14.3, "+0.1": 13.4, "+0.2": 13.6}, "conductivity_over_the_bulk's_if_all_states_had_one_lifetime": 0.744}, "[010]": {"in_quanta_of_2e2_over_h_per_nm_of_width": 11.3, "per_area_of_the_cross_section_per_fOhm_m2": 0.794, "the_bulk's_per_fOhm_m2": 0.928, "over_the_bulk's": 0.856, "quanta_with_the_chemical_potential_shifted_by_eV": {"-0.2": 12.8, "-0.1": 12.2, "+0.1": 12.4, "+0.2": 13.3}, "conductivity_over_the_bulk's_if_all_states_had_one_lifetime": 0.789}}, "density_of_states_at_the_chemical_potential_per_eV_and_atom_of_the_conductor": 0.299, "the_bulk's_density_of_states": 0.309, "work_function_eV": 4.51, "excess_energy_eV_per_atom": 0.208, "excess_energy_per_nominal_surface_J_m2": 1.28}, "PBEsol": {"lengths_scaled_by": 1.0025, "ballistic_conductance_along": {"[001]": {"in_quanta_of_2e2_over_h_per_nm_of_width": 14.0, "per_area_of_the_cross_section_per_fOhm_m2": 0.986, "the_bulk's_per_fOhm_m2": 1.14, "over_the_bulk's": 0.863, "quanta_with_the_chemical_potential_shifted_by_eV": {"-0.2": 15.5, "-0.1": 15.2, "+0.1": 14.3, "+0.2": 14.3}, "conductivity_over_the_bulk's_if_all_states_had_one_lifetime": 0.765}, "[010]": {"in_quanta_of_2e2_over_h_per_nm_of_width": 12.0, "per_area_of_the_cross_section_per_fOhm_m2": 0.843, "the_bulk's_per_fOhm_m2": 0.954, "over_the_bulk's": 0.883, "quanta_with_the_chemical_potential_shifted_by_eV": {"-0.2": 12.8, "-0.1": 12.5, "+0.1": 13.2, "+0.2": 13.5}, "conductivity_over_the_bulk's_if_all_states_had_one_lifetime": 0.785}}, "density_of_states_at_the_chemical_potential_per_eV_and_atom_of_the_conductor": 0.345, "the_bulk's_density_of_states": 0.327, "work_function_eV": 4.46, "excess_energy_eV_per_atom": 0.212, "excess_energy_per_nominal_surface_J_m2": 1.3}, "RPBE": {"lengths_scaled_by": 1.0202, "ballistic_conductance_along": {"[001]": {"in_quanta_of_2e2_over_h_per_nm_of_width": 14.4, "per_area_of_the_cross_section_per_fOhm_m2": 0.994, "the_bulk's_per_fOhm_m2": 1.13, "over_the_bulk's": 0.881, "quanta_with_the_chemical_potential_shifted_by_eV": {"-0.2": 15.3, "-0.1": 15.3, "+0.1": 14.5, "+0.2": 14.1}, "conductivity_over_the_bulk's_if_all_states_had_one_lifetime": 0.769}, "[010]": {"in_quanta_of_2e2_over_h_per_nm_of_width": 12.3, "per_area_of_the_cross_section_per_fOhm_m2": 0.85, "the_bulk's_per_fOhm_m2": 0.943, "over_the_bulk's": 0.902, "quanta_with_the_chemical_potential_shifted_by_eV": {"-0.2": 12.4, "-0.1": 12.5, "+0.1": 13.3, "+0.2": 13.4}, "conductivity_over_the_bulk's_if_all_states_had_one_lifetime": 0.778}}, "density_of_states_at_the_chemical_potential_per_eV_and_atom_of_the_conductor": 0.367, "the_bulk's_density_of_states": 0.335, "work_function_eV": 4.35, "excess_energy_eV_per_atom": 0.183, "excess_energy_per_nominal_surface_J_m2": 1.08}}, "agreement_on_the_conductance_per_area": {"[001]": {"range_across_methods_as_percent_of_their_mean": 8, "it_is": "below the bulk's in every method"}, "[010]": {"range_across_methods_as_percent_of_their_mean": 7, "it_is": "below the bulk's in every method"}}, "inside_the_film": {"about": "In r²SCAN. The shares of the conductance along [001] weigh each state by its projections on the atoms' spheres, which favour d orbitals.", "layers": 11, "spacings_of_the_top_layers_in_the_bulk_and_here_A": [[1.089, 0.867], [0.954, 1.211], [0.954, 0.804]], "percent_of_the_conductance_by_layer_from_the_top": [["Al2", 6.2], ["Al2", 7.2], ["Cu2", 15.6], ["Al2", 6.1], ["Al2", 6.3], ["Cu2", 17.2], ["Al2", 6.3], ["Al2", 6.1], ["Cu2", 15.6], ["Al2", 7.2], ["Al2", 6.2]]}, "structure_in_r²SCAN": {"repeat_A": [[4.7938, 0.0, 0.0], [0.0, 5.995, 0.0]], "currents'_directions": {"[001]": [1.0, 0.0, 0.0], "[010]": [0.0, -1.0, 0.0]}, "atoms_A": [["Al", 4.794, 0.863, 7.569], ["Al", 2.397, 5.133, 7.569], ["Al", 2.397, 2.032, 8.436], ["Al", 4.794, 3.963, 8.436], ["Cu", 3.595, 5.995, 9.647], ["Cu", 5.992, 5.995, 9.647], ["Al", 2.397, 3.913, 10.452], ["Al", 4.794, 2.082, 10.452], ["Al", 4.794, 5.013, 11.619], ["Al", 2.397, 0.982, 11.619], ["Cu", 5.992, 2.998, 12.55], ["Cu", 3.595, 2.998, 12.55], ["Al", 4.794, 0.982, 13.481], ["Al", 2.397, 5.013, 13.481], ["Al", 2.397, 2.082, 14.648], ["Al", 4.794, 3.913, 14.648], ["Cu", 3.595, 5.995, 15.453], ["Cu", 5.992, 5.995, 15.453], ["Al", 2.397, 3.963, 16.664], ["Al", 4.794, 2.032, 16.664], ["Al", 4.794, 5.133, 17.531], ["Al", 2.397, 0.863, 17.531]]}, "run_times": ["r²SCAN relaxation of a bulk crystal, in VASP, 4 runs (1 to 6 atoms): 12 to 274 s each on 16 vCPUs (AMD EPYC).", "r²SCAN bands of a bulk crystal, in VASP (6 atoms): 454 s on 32 vCPUs (AMD EPYC).", "PBEsol relaxation of a bulk crystal, in VASP, 4 runs (1 to 6 atoms): 6 to 126 s each on 16 vCPUs (AMD EPYC).", "PBEsol bands of a bulk crystal, in VASP (6 atoms): 163 s on 32 vCPUs (AMD EPYC).", "RPBE relaxation of a bulk crystal, in VASP, 4 runs (1 to 6 atoms): 6 to 134 s each on 16 vCPUs (AMD EPYC).", "RPBE bands of a bulk crystal, in VASP (6 atoms): 176 s on 32 vCPUs (Intel Xeon).", "PBEsol relaxation of a film, in VASP, 2 runs (22 atoms): 227 to 490 s each on 32 vCPUs (AMD EPYC).", "r²SCAN relaxation of a film, in VASP (22 atoms): 525 s on 32 vCPUs (AMD EPYC).", "r²SCAN single point of a film, in VASP, 2 runs (22 atoms): 592 to 1,102 s each on 32 vCPUs (AMD EPYC).", "r²SCAN bands of a film, in VASP (22 atoms): 8,096 s on 32 vCPUs (Intel Xeon).", "r²SCAN single point of a bulk crystal, in VASP, 2 runs (1 to 6 atoms): 20 to 670 s each on 16 vCPUs (AMD EPYC, Intel Xeon).", "PBEsol bands of a film, in VASP (22 atoms): 2,903 s on 32 vCPUs (AMD EPYC).", "PBEsol single point of a bulk crystal, in VASP, 2 runs (1 to 6 atoms): 5 to 186 s each on 16 vCPUs (AMD EPYC, Intel Xeon).", "RPBE bands of a film, in VASP (22 atoms): 3,548 s on 32 vCPUs (AMD EPYC).", "RPBE single point of a bulk crystal, in VASP, 2 runs (1 to 6 atoms): 37 to 221 s each on 16 vCPUs (AMD EPYC)."]}